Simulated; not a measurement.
{"molecule": "ZnEt(NHMe)", "what": "The cross section and rate for the ionisation of ethyl(methylamido)zinc by electrons, with its polarisability, in the gas", "formula": "C3H9NZn", "ligands": {"Et": "ethyl", "NHMe": "methylamido"}, "about": "Each species is calculated as one molecule in vacuum, in its lowest form found. Molecules are chosen to fill series, and some have never been made.", "series": ["The ions of Zn(NHMe)X, in the gas", "The ions of ZnEtX, in the gas", "The ions of ZnEt₂₋ₙ(NHMe)ₙ, in the gas"], "method": {"structure": "The lowest form found of the neutral, a singlet, from starts that the learned potential OrbMol-v2 proposed. It was relaxed in ωB97X-D3(BJ), in PySCF.", "cross_section": "The binary-encounter-Bethe (BEB) model of Kim and Rudd (Phys. Rev. A 50, 3954), a formula with no fitted constant, on the binding and kinetic energies of Hartree–Fock orbitals from PySCF 2.15.1. Those are in def2-TZVP. The level with the largest share (100%) of the orbital that ωB97X-D3(BJ)'s ion lacks is moved to ωB97M-V's vertical ionisation energy, as is any that lies above that, and the others keep Hartree–Fock's energies, which are often too deep. The rates depend strongly on those levels, so they're rougher than the peak. It's the total over all the ions that a collision gives, but leaves out excitation followed by autoionisation. Orbitals of like energies are listed together. Atoms beyond Ne have that basis uncontracted, and SBKJC core potentials, after Huo and Kim (Chem. Phys. Lett. 319, 576). Ionisation from those cores is left out.", "on_G₀W₀'s_levels": "The same sum, on ωB97X-D3(BJ)'s orbitals in that basis, with their binding energies from PySCF's G₀W₀ (density-fitted, by analytic continuation), and with no level moved. Each estimates a band of the photoelectron spectrum, without spin–orbit coupling, though beyond about 20 eV a real band often breaks up into satellites. Levels that DFT puts deeper than 40 eV only keep DFT's energies, and are marked so. A level's make-up is Löwdin's, in the free atoms' orbitals.", "dipole_and_polarisability": "ωB97M-V without its VV10 term, in PySCF, with all electrons in x2c-TZVPPall and diffuse functions. The polarisability is the electronic part alone, from the dipole in small static fields."}, "checks_against_measurements": ["On 13 measured peak cross sections of main-group molecules (etchants, CO2 and halides of Si, Ga, Ge and Sn), BEB on Hartree–Fock's levels is off by a mean of 1.54 Å² (20.6%), and it misses the limits that were set beforehand (20% in values, 50% in their differences, and 85% of those with the right sign). Its mean signed error is -9.8%, and its largest is 3.71 Å². Its differences between related molecules are 38% off, and 10 of the 11 that are clearly not zero have the right sign. On those 13, BEB on G₀W₀'s levels is off by 22.7%, and misses the limits too. On 7 more (alcohols, oxides of nitrogen and C2H2), which are too few to judge, the two are off by 12.5% and 20.6%, or 16.1% and 19.5% with a rough value for SiMe4.", "The rates, and the cross sections away from the peak, aren't checked.", "On 240 measured photoelectron bands up to 20 eV, of 50 small closed-shell molecules with no metal (matched in order), G₀W₀ is off by a mean of 0.24 eV (1.6%) and at most 1.0 eV, which passes the limit of 3% that was set beforehand. On 58 measured first bands of closed shells, many with heavy atoms, G₀W₀ is off by a mean of 0.15 eV (1.3%) and at most 0.5 eV, which passes the limit of 3% that was set beforehand. Radicals' aren't checked.", "On 16 measured polarisabilities (of hydrides, halides, three metallocenes and OsO4), ωB97M-V is off by a mean of 0.31 Å³ (3.6%), which passes the limit of 6% that was set beforehand, as do its trends. It had no case like this one, so this counts as unchecked."], "vertical_ionisation_energy_eV": {"ωB97M-V": 8.01, "PBE0-D3(BJ)": 7.87, "r²SCAN-D4": 7.79, "B2GP-PLYP-D3(BJ)": 7.99, "CCSD(T)": 8.08}, "Hartree–Fock_orbitals_[binding_eV,kinetic_eV,electrons]": [[9.0, 43.7, 2, "moved to the ionisation energy"], [10.1, 32.3, 2], [12.4, 44.4, 2], [12.9, 29.0, 2], [13.5, 33.6, 2], [14.6, 40.3, 2], [15.2, 28.0, 4], [15.8, 27.5, 2], [16.5, 42.6, 2], [20.5, 226.9, 2], [21.2, 296.4, 8], [22.4, 63.4, 2], [23.6, 54.6, 2], [27.1, 35.7, 2], [30.4, 48.8, 2], [105.7, 151.2, 6], [157.9, 79.2, 2], [305.2, 436.0, 6], [421.8, 601.9, 2]], "BEB_cross_section_Å²": {"10 eV": 0.368, "12 eV": 0.975, "15 eV": 2.22, "20 eV": 5.14, "30 eV": 9.39, "50 eV": 13.0, "70 eV": 13.9, "100 eV": 13.7, "200 eV": 11.2, "500 eV": 6.88, "1000 eV": 4.29}, "its_peak": {"eV": 77, "Å²": 14.0}, "BEB_rate_coefficient_for_Maxwellian_electrons_m³_per_s": {"kT = 2 eV": {"value": 5.4e-16, "with_the_methods'_highest_and_lowest_ionisation_energies": [5.2e-16, 6e-16]}, "kT = 3 eV": {"value": 3.5e-15, "with_the_methods'_highest_and_lowest_ionisation_energies": [3.4e-15, 3.7e-15]}, "kT = 5 eV": {"value": 2e-14, "with_the_methods'_highest_and_lowest_ionisation_energies": [2e-14, 2.1e-14]}, "kT = 10 eV": {"value": 9.7e-14, "with_the_methods'_highest_and_lowest_ionisation_energies": [9.7e-14, 9.9e-14]}}, "on_G₀W₀'s_levels": {"G₀W₀_levels_[binding_eV,kinetic_eV,electrons,make-up]": [[8.2, 47.5, 2, "82% N 2p"], [9.8, 34.2, 2, "61% C 2p"], [11.7, 53.0, 2, "33% N 2p, 22% H 1s"], [12.3, 32.5, 2, "50% C 2p, 47% H 1s"], [12.7, 38.6, 2, "75% C 2p"], [13.8, 54.1, 2, "34% C 2p, 33% N 2p"], [14.3, 34.8, 4, "58% C 2p, 29% H 1s"], [14.8, 55.8, 2, "55% C 2p, 28% H 1s"], [15.2, 72.6, 2, "37% C 2p, 23% N 2p"], [16.6, 287.6, 8, "94% Zn 3d"], [16.9, 203.7, 2, "66% Zn 3d"], [20.0, 40.5, 2, "38% C 2s, 35% H 1s"], [21.1, 44.4, 2, "34% H 1s, 29% C 2s"], [23.7, 35.9, 2, "61% C 2s, 30% H 1s"], [26.2, 49.0, 2, "49% N 2s"], [90.1, 150.6, 6, "100% Zn 3p", "DFT's"], [137.4, 78.8, 2, "99% Zn 3s", "DFT's"], [279.3, 435.6, 6, "99% C 1s", "DFT's"], [390.9, 601.5, 2, "100% N 1s", "DFT's"]], "BEB_cross_section_Å²": {"10 eV": 0.319, "12 eV": 0.93, "15 eV": 2.4, "20 eV": 5.5, "30 eV": 10.0, "50 eV": 13.9, "70 eV": 14.8, "100 eV": 14.7, "200 eV": 12.2, "500 eV": 7.58, "1000 eV": 4.75}, "its_peak": {"eV": 79, "Å²": 14.9}, "BEB_rate_coefficient_for_Maxwellian_electrons_m³_per_s": {"kT = 2 eV": 5.2e-16, "kT = 3 eV": 3.6e-15, "kT = 5 eV": 2.1e-14, "kT = 10 eV": 1e-13}, "agreement": "Its first level, at 8.23 eV, is 3% above ωB97M-V's vertical ionisation energy. Its peak is 7% above that on Hartree–Fock's levels, and its rate at kT = 3 eV is 2% above theirs."}, "in_ωB97M-V": {"dipole_moment_D": 0.29, "mean_polarisability_Å³": 11.0}, "atoms_in_ωB97X-D3(BJ)_Å": "Zn 0.000 0.000 0.000; C -1.804 -2.327 0.006; C -1.728 -0.826 -0.315; H -2.807 -2.742 -0.198; H -1.085 -2.911 -0.591; H -1.581 -2.532 1.066; H -1.997 -0.653 -1.372; H -2.486 -0.276 0.271; C 2.189 1.113 1.593; N 1.613 0.770 0.303; H 3.132 0.572 1.802; H 1.492 0.851 2.406; H 2.400 2.195 1.697; H 2.231 0.999 -0.459", "run_times": ["ωB97X-D3(BJ) relaxations of a neutral species, with its vibrations, and its single points in four functionals and with spin–orbit coupling, and its ions at that structure, its Hartree–Fock orbitals and its dipole in small fields, in PySCF (14 atoms): 480 s on 4 vCPUs (AMD EPYC).", "ωB97X-D3(BJ) single points of a neutral and its cation, with the neutral's Hartree–Fock orbitals and G0W0 levels, in PySCF (14 atoms): 87 s on 4 vCPUs (Intel Xeon)."]}